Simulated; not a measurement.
{"formula": "RhSbSe", "space_group": "Pca2_1", "property": "band gap under pressure", "method": {"name": "r²SCAN, from cells of slightly less and more volume with the shape and atoms relaxed, at 0 K", "program": "dft", "known_error": "In our tests of r²SCAN on nine mostly stiff crystals without moments, the gap's dE/d ln V was on average 1.0 eV from the measured one and its dE/dP 7 meV per GPa, though a soft crystal's error per GPa can be many times that."}, "notes": ["The slopes leave out spin–orbit coupling, which can change them."], "caution": "Some of these results are doubtful; see the notes after them.", "structure": {"cell": {"a": 6.228, "b": 6.228, "c": 6.218}, "sites": [["Rh", "4a", 0.0011, 0.2449, 0], ["Sb", "4a", 0.1207, 0.6283, 0.1209], ["Se", "4a", 0.1228, 0.1275, 0.3783]], "relaxed_in": "r²SCAN", "starting_structure": "a calculated one from the Alexandria database"}, "values": {"gap_slope_with_pressure_meV_per_GPa": 1.1, "gap_slope_with_log_volume_eV": -0.14, "least_direct_gap_slope_with_log_volume_eV": -0.1, "hydrostatic_bulk_modulus_GPa": 123}, "ground_state": {"method": "r²SCAN", "program": "dft", "energy_above_hull_meV_per_atom": 0, "band_gap_eV": 0.82, "band_gap_with_spin_orbit_eV": 0.8, "magnetic_order": "none"}, "notes_on_the_results": {"notes": ["With 2% less and more volume (steps of 0.02 in ln V), and the shape and atoms relaxed, the pressure changes by +2.58 and −2.32 GPa, which is a bulk modulus of 123 GPa. Each 1% of volume changes a by 0.33%, b by 0.33% and c by 0.33%.", "The r²SCAN gap changes by +1 meV when squeezed and by −4 meV when stretched, so dE/d ln V is −0.14 eV and dE/dP is 1.1 meV per GPa. The two sides differ, so that slope is rough.", "The least direct gap changes by +1 meV when squeezed and by −2 meV when stretched, so its dE/d ln V is −0.10 eV and its dE/dP is 0.8 meV per GPa.", "A slope of under 1 eV in the volume is within the method's error, so even its sign is unsure.", "The remaining notes are on the crystal's structure and ground state.", "Without spin–orbit coupling, a narrow gap in r²SCAN of a compound of Sb, Te, Hg or Tl can be too wide as well as too narrow."]}, "run_times": {"this_property": ["r²SCAN relaxation in a fixed cell, 6 runs (12 atoms, 150 k-points): from 14 s (1 step) to 23 s (4 steps) on 16 vCPUs (AMD EPYC), summing to 1.8 min.", "r²SCAN single point with band energies, 3 runs (12 atoms, 96 k-points, bands at 45 k-points): 33 to 38 s each on 4 vCPUs (AMD EPYC), summing to 1.8 min.", "Together these used 36 vCPU-minutes."]}}